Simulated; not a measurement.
{"formula": "CaZnO2", "space_group": "Pnma", "property": "effective masses", "method": {"name": "r²SCAN without spin–orbit coupling or phonons, as the bare bands' conductivity masses, averaged over each edge's carriers at 300 K", "program": "The DFT code and BoltzTraP2 26.3.1", "known_error": "In our tests against HSE06 with spin–orbit coupling, r²SCAN's mean masses were 8% off for the electrons of 12 semiconductors and 13% off for the holes of nine, which were mostly too light."}, "notes": ["A carrier's mass is the harmonic mean over directions.", "The distance to the next band is the least at one k-point, among the states within 0.1 eV of the edge.", "Coordinates of k are in the reciprocal axes of the conventional cell.", "The remaining notes are on the crystal's structure and ground state.", "The gap in r²SCAN is typically 20 to 30% too narrow, by our tests."], "values": {"electron_mass_mₑ": 0.38, "electron_masses_by_direction_mₑ": {"along b": 0.34, "along a": 0.37, "along c": 0.43}, "electron_density_of_states_mass_mₑ": 0.37, "effective_density_of_conduction_states_at_300_K_per_cm3": 5.6e+18, "conduction_bottom_at": "Γ", "distance_to_the_next_conduction_band_eV": 1.17, "hole_mass_mₑ": 1.6, "hole_masses_by_direction_mₑ": {"along a": 0.67, "along c": 3.0, "along b": 18}, "hole_density_of_states_mass_mₑ": 4.6, "effective_density_of_valence_states_at_300_K_per_cm3": 2.5e+20, "valence_top_at": "near k = (0, 0.29, 0)", "distance_to_the_next_valence_band_eV": 0.0}, "structure": {"cell": {"a": 5.58, "b": 3.183, "c": 10.71}, "sites": [["Ca", "4c", 0.126, 0.25, 0.1416], ["Zn", "4c", 0.3699, 0.25, 0.8886], ["O", "4c", 0.1077, 0.25, 0.7446], ["O", "4c", 0.2472, 0.25, 0.4802]], "relaxed_in": "r²SCAN", "starting_structure": "a calculated one from the Alexandria database"}, "ground_state": {"method": "r²SCAN", "program": "dft", "energy_above_hull_meV_per_atom": 34, "magnetic_order": "none"}, "run_times": {"this_property": ["r²SCAN single point with band energies, 2 runs (16 atoms, 60 k-points): 7 s (bands at 1 k-point) and 9 s (bands at 64 k-points) on 4 vCPUs (AMD EPYC).", "r²SCAN single point with band energies, 5 runs (16 atoms, 60 k-points): from 4 s (bands at 67 k-points) to 12 s (bands at 250 k-points) on 16 vCPUs (AMD EPYC), summing to 48 s.", "BoltzTraP2, band interpolation and Boltzmann transport (16 atoms, 5 bands, 570 irreducible k-points): 31 s on 4 vCPUs (AMD EPYC).", "Together these used 16 vCPU-minutes."]}}